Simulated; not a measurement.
{"formula": "TiFe4Ga", "space_group": "F-43m", "property": "optical response and colour of a metal", "method": {"name": "r²SCAN", "program": "dft", "known_error": "In our tests on 21 metals, its reflectance near 633 nm missed the measured one by 4 percentage points in the median, but by 19 to 28 in copper, TiN and AuAl₂, and in an earlier test by 38 in VN."}, "notes": ["The spectrum is that of independent particles, without local fields or spin–orbit coupling. The free electrons' damping isn't calculated, but taken as 0.1 eV. The transitions between bands are smeared by 0.1 eV, and their lifetimes, which would smooth peaks and dips, are left out.", "A reflectance is a flat surface's at normal incidence, and the colour is that of its mirror reflection in daylight. They and ε are means over polarisations. The film is free-standing and has that mean ε, and the sunlight is AM1.5G. The sphere is far smaller than the wavelength, and a value for a range is a mean over photon energy. The dip is the lowest clear local minimum from 390 to 750 nm, and its place is only rough.", "These are the figures of the magnetic order that is given, and can change much with that order. The plasma energy and colour can be far off if the moments are false.", "The lowest plasmon is taken as the first energy at which ε₁ rises through zero with an ε₂ under 2, or under 5 if that zero is sharp. The strongest peak of energy loss can lie far higher. Over 8 eV ε₁ often grazes zero, so the plasmon can be many eV wide, and another zero could have counted. Its energy hasn't been tested against measurement.", "The remaining notes are on the crystal's structure and ground state.", "r²SCAN puts the magnetic metals Cr, Fe and Co too low in energy beside many of their compounds, so one that has been made can seem unstable, most of all where that element is among its competing phases.", "r²SCAN can give a metal moments that are too large, or that the real one lacks, and can choose the wrong order."], "structure": {"cell": {"a": 6.741}, "sites": [["Ti", "4a", 0, 0, 0], ["Fe", "16e", 0.6244, 0.6244, 0.6244], ["Ga", "4c", 0.25, 0.25, 0.25]], "relaxed_in": "r²SCAN", "starting_structure": "a calculated one from the Alexandria database"}, "values": {"unscreened_plasma_energy_of_free_electrons_eV": 3.42, "lowest_plasmon_eV": 16.3, "interband_onset_eV": null, "reflectance_percent": {"450 nm": 56, "550 nm": 60, "633 nm": 57, "650 nm": 56}, "permittivity_at_633_nm": {"ε1": 3.2, "ε2": 28}, "dip_in_reflectance": {"wavelength_nm": 510, "reflectance_percent": 51}, "interband_ε2": {"0.5 eV": 79, "0.75 eV": 59, "1 eV": 53, "1.25 eV": 37, "1.5 eV": 34, "2 eV": 29, "3 eV": 17, "5 eV": 9.3}, "colour_CIELAB": {"L*": 81, "a*": 2, "b*": 3, "C*": 4}, "sunlight_absorbed_by_an_opaque_piece_percent": 39, "daylight_through_a_10_nm_film_percent": 19, "absorption_of_a_small_sphere_in_water_um2_per_um3": {"400 to 700 nm": 13, "700 to 1350 nm": 4.2}, "mean_interband_ε2_from_800_to_2500_nm": 51}, "ground_state": {"method": "r²SCAN", "program": "dft", "energy_above_hull_meV_per_atom": 76, "magnetic_order": "ferrimagnetic"}, "notes_on_the_results": {"notes": ["The mean ε₁ first rises through zero at 0.41 eV, but with an ε₂ of 92 that is too damped to count as a plasmon. The lowest zero that is sharp, or has little loss, is the plasmon at 16.30 eV.", "Up to 8 eV, the mean ε₂ of the transitions between bands has a local peak of 7.6 at 7.0 eV. It is already over 1 at 0.3 eV, the lowest energy that is looked at, so no onset is given. A clear window, in which it stays under 1 just above the plasmon, is looked for only where the plasmon lies under 5 eV.", "The absorption of a small sphere of it in water has no strong, clear peak between 0.5 and 5 eV, but rises to 58 μm² per μm³ by 5 eV. The sphere's plasmon needs ε₁ near −3.5 and a small ε₂."]}, "run_times": {"this_property": ["r²SCAN single point with independent-particle optics (6 atoms, 11×11×11 k-mesh, 99 bands, k·p interpolation between the k-points, spin-polarised): 84 s on 4 vCPUs (AMD EPYC)."]}}